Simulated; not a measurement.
{"material": "Ru on CdSe(10-10)", "family": "semiconductors under one contact", "design": {"semiconductor": "CdSe", "face": "(10-10)", "contact": "Ru"}, "name": "Ru on CdSe(10-10)", "semiconductor": "CdSe", "semiconductor_face": "(10-10)", "contact": "Ru", "contact_structure": "hcp", "contact_space_group": "P6_3/mmc", "spin": "none, so any magnetic order is left out", "terminating_element": null, "segregated_element": null, "method": "Periodic cells of alternating semiconductor and contact, each with two interfaces and its own orientation of the contact, which takes the strain. The learned potential PET-MAD chose each cell's endings and arrangement. Our DFT code then relaxed all but the semiconductor's middle in r²SCAN (PAW, 480 eV). A barrier joins r²SCAN's Fermi level to the bulk's HSE06 band edges through the electrostatic potential in that middle, with spin–orbit coupling in the valence edge. It and the interface energy are means of the cell's two interfaces. The interface energy is against the bulk semiconductor and the strained contact, whose strain energy is the learned potential's, at the chemical potentials given, which are in the middle of any range that is left free, and against the pure element for any added atoms. That with no reservoir has each cell at the potentials that favour it least, of those that the two crystals allow. A relaxation has settled once its forces are under 0.12 eV/Å and the next step promises under 0.03 eV, or once they are under 0.35 eV/Å and two steps have gained under 0.03 eV.", "check_against_measurements": {"summary": "The calculated electron barriers were compared with 84 published values, for cleanly laid metals and a few silicides on 16 semiconductors, and their difference between two semiconductors under one contact was 0.42 eV off (root mean square), or 0.38 eV without two partly finished cases. Diamond, SiC, GaN and ZnO were then set aside, as their barriers had been 0.6 to 1.2 eV off in separate checks of changing the contact, and on the other eleven it was 0.30 eV off, against 0.58 eV for predicting none, with barriers that were 0.16 eV too low on average, and nearly 0.4 eV on ZnS, ZnTe and CdTe. The difference between two contacts on one III–V crystal was worse than predicting none, and so was that between two nitrides or other such compounds on Si or Ge. On Ge, counting a later comparison, six of the seven contacts that were calculated under 0.35 eV measure 0.49 to 0.60. The ordered alloys, InAs, GaSb, AlSb, AlP, BP, BAs, BeTe, CdSe, the polar faces of CdS, compound contacts on any of these but Si and Ge, hole barriers, interface energies and the effect of changing the face are unchecked.", "properties": {"electron barrier": {"bar": "missed, with an error in a change of 0.42 eV, against a bar of 0.40 and 1.50 for predicting no change, once two partly finished cases are counted", "least_change_taken_as_resolved": "0.45 eV"}}, "failed": {"a barrier's change between two contacts on one III–V crystal": "an error in a change of 0.22 eV, against a bar of 0.40 and 0.17 for predicting no change", "a barrier's change between two nitrides or other such compounds on Si or Ge": "an error in a change of 0.36 eV, against a bar of 0.40 and 0.26 for predicting no change"}}, "notes": ["every interface is clean and at 0 K; the search lets the outer 3 to 4 Å of each crystal mix, which for a reactive metal can take up most or all of the contact, as that may be only 11 Å thick", "the search is short and can miss the lowest arrangement, and the barriers have no image lowering or band bending", "the k-mesh is shifted to leave out the zone's centre, so states at a band's very edge aren't sampled; a negative barrier means that the Fermi level lies in the band, and its size is rough", "VASP supplied the band edges' small steps from the k-mesh to the true extrema, and the spin–orbit shift"], "caution": "Some of these results are doubtful; see the notes after them.", "electron_barrier_eV": -0.27, "hole_barrier_eV": 1.69, "hse06_band_gap_eV": 1.41, "interface_energy_J_per_m2": 1.53, "interface_energy_with_no_reservoir_J_per_m2": 1.96, "values_are": "means over the cells", "cells_without_a_result": 0, "barrier_standard_error_eV": 0.16, "barrier_standard_error_is": "from the difference between a cell's two interfaces", "chemical_potentials_against_the_elements_eV": {"Cd": -0.76, "Se": -0.76, "Ru": 0.0}, "cells": [{"contact_face": "(10-11)", "contact_strains_percent": [1.2, -0.8], "area_angstrom2": 92.4, "formula": "Cd35Ru96Se43", "electron_barrier_eV": -0.18, "hole_barrier_eV": 1.59, "interface_energy_J_per_m2": 1.53, "rough_electron_barriers_at_the_semiconductors_upper_and_lower_faces_from_the_field_in_its_middle_eV": [0.11, -0.47], "depth_of_the_deepest_atom_whose_bonding_differs_from_the_bulks_angstrom": 4.1, "k_mesh": [4, 2, 1], "largest_force_eV_per_angstrom": 0.077, "relaxation_settled": true, "thickest_mixed_layer_angstrom": 0.2, "contact_atoms": 96, "contact_atoms_over_3.6_angstrom_from_the_semiconductors": 60, "structure_from_the_learned_potential": {"lattice_angstrom": [[4.346, 7.089, 0.0], [-8.692, 7.089, 0.0], [-3.096, -2.258, 37.78]], "species": ["Ru", "Ru", "Ru", "Ru", "Ru", "Ru", "Ru", "Ru", "Ru", "Ru", "Ru", "Ru", "Ru", "Ru", "Ru", "Ru", "Ru", "Ru", "Ru", "Ru", "Ru", "Ru", "Ru", "Ru", "Se", "Ru", "Se", "Ru", "Se", "Se", "Se", "Se", "Se", "Cd", "Cd", "Se", "Cd", "Cd", "Se", "Se", "Cd", "Cd", "Se", "Cd", "Se", "Cd", "Se", "Cd", "Se", "Cd", "Se", "Cd", "Se", "Cd", "Se", "Cd", "Se", "Cd", "Se", "Cd", "Se", "Cd", "Se", "Cd", "Se", "Cd", "Se", "Cd", "Se", "Cd", "Se", "Cd", "Se", "Cd", "Se", "Cd", "Se", "Cd", "Se", "Cd", "Se", "Cd", "Se", "Cd", "Se", "Cd", "Se", "Cd", "Se", "Cd", "Se", "Cd", "Se", "Cd", "Se", "Cd", "Se", "Cd", "Cd", "Se", "Se", "Se", "Se", "Se", "Ru", "Ru", "Ru", "Ru", "Ru", "Ru", "Ru", "Ru", "Ru", "Ru", "Ru", "Ru", "Ru", "Ru", "Ru", "Ru", "Ru", "Ru", "Ru", "Ru", "Ru", "Ru", "Ru", "Ru", "Ru", "Ru", "Ru", "Ru", "Ru", "Ru", "Ru", "Ru", "Ru", "Ru", "Ru", "Ru", "Ru", "Ru", "Ru", "Ru", "Ru", "Ru", "Ru", "Ru", "Ru", "Ru", "Ru", "Ru", "Ru", "Ru", "Ru", "Ru", "Ru", "Ru", "Ru", "Ru", "Ru", "Ru", "Ru", "Ru", "Ru", "Ru", "Ru", "Ru", "Ru", "Ru", "Ru", "Ru", "Ru", "Ru"], "cartesian_positions_angstrom": [[1.356, 4.467, -14.86], [-1.778, 8.513, -14.846], [-4.878, 12.567, -14.828], [-4.264, 7.513, -14.84], [-6.737, 6.487, -14.831], [0.714, 9.522, -14.787], [-1.162, 3.462, -14.778], [-3.279, 5.087, -14.587], [-0.726, 6.099, -14.545], [-1.428, 11.139, -14.533], [-3.884, 10.124, -14.528], [-0.167, 1.009, -14.462], [-6.36, 9.101, -14.481], [1.719, 7.117, -14.432], [-2.608, 6.96, -12.87], [-3.222, 12.062, -12.848], [0.555, 2.917, -12.843], [-5.671, 11.038, -12.821], [-5.065, 5.963, -12.801], [-1.932, 1.919, -12.75], [-0.152, 7.97, -12.72], [-4.674, 8.592, -12.578], [0.86, 5.506, -12.531], [-2.282, 9.599, -12.54], [0.084, 10.569, -12.501], [-7.11, 7.588, -12.492], [-1.444, 4.719, -12.434], [3.361, 6.607, -12.39], [-0.106, 1.463, -10.97], [1.426, 7.253, -10.931], [-4.577, 11.986, -10.804], [-1.826, 7.974, -10.774], [-5.439, 7.223, -10.656], [-1.851, 11.336, -10.439], [1.48, 3.811, -10.379], [-2.163, 4.312, -8.494], [2.093, 6.932, -8.05], [-6.501, 7.089, -8.01], [2.057, 4.29, -7.921], [-2.069, 11.526, -7.904], [-2.128, 6.884, -8.115], [0.254, 10.677, -6.881], [-0.026, 7.991, -6.919], [-4.315, 10.588, -6.856], [-4.261, 7.95, -6.923], [-0.28, 3.548, -6.85], [-0.063, 0.86, -6.967], [0.0, 7.088, -4.391], [0.0, 4.424, -4.391], [-4.346, 7.088, -4.391], [-4.346, 4.424, -4.391], [-4.346, 14.177, -4.391], [-4.346, 11.513, -4.391], [-2.173, 3.544, -3.136], [2.173, 7.968, -3.136], [-2.173, 10.633, -3.136], [-2.173, 7.968, -3.136], [-6.519, 10.633, -3.136], [-6.519, 7.968, -3.136], [2.173, 7.088, -0.627], [2.173, 4.424, -0.627], [-2.173, 7.088, -0.627], [-2.173, 4.424, -0.627], [-6.519, 7.088, -0.627], [-2.173, 11.513, -0.627], [0.0, 3.544, 0.627], [0.0, 0.879, 0.627], [0.0, 10.633, 0.627], [0.0, 7.968, 0.627], [-4.346, 10.633, 0.627], [-4.346, 7.968, 0.627], [-4.346, 14.177, 3.136], [-4.346, 11.513, 3.136], [0.0, 7.088, 3.136], [0.0, 4.424, 3.136], [-4.346, 7.088, 3.136], [-4.346, 4.424, 3.136], [-6.519, 10.633, 4.391], [-6.519, 7.968, 4.391], [-2.173, 3.544, 4.391], [2.173, 7.968, 4.391], [-2.173, 10.633, 4.391], [-2.173, 7.968, 4.391], [-6.39, 7.176, 6.924], [-2.206, 11.534, 6.954], [2.239, 7.049, 6.895], [2.281, 4.41, 6.89], [-2.341, 7.05, 6.83], [-2.26, 4.365, 6.929], [-0.094, 10.271, 7.819], [0.036, 1.081, 7.994], [-4.305, 10.476, 8.24], [-4.298, 7.862, 8.314], [-0.016, 3.751, 8.167], [-0.082, 7.673, 8.161], [1.288, 4.676, 10.376], [-4.694, 12.223, 10.518], [0.197, 0.846, 10.559], [-0.906, 6.729, 10.591], [-2.035, 9.326, 10.86], [-2.624, 4.507, 10.967], [-5.764, 8.74, 11.078], [-5.818, 5.266, 11.242], [1.684, 8.149, 11.242], [-0.239, 8.957, 12.633], [-3.372, 13.021, 12.644], [-1.988, 2.927, 12.715], [-5.12, 7.033, 12.72], [2.886, 4.929, 12.744], [-2.719, 8.0, 12.793], [0.4, 3.941, 12.828], [-4.14, 4.548, 12.953], [-2.306, 10.586, 12.98], [0.83, 6.507, 12.991], [-7.29, 8.602, 13.042], [-1.679, 5.543, 13.046], [3.281, 7.562, 13.087], [-4.798, 9.619, 13.115], [-1.02, 7.499, 14.682], [-6.0, 5.468, 14.668], [-4.114, 11.551, 14.717], [-6.634, 10.547, 14.742], [1.437, 8.5, 14.708], [-3.525, 6.446, 14.73], [-0.405, 2.406, 14.748], [-0.647, 10.12, 14.984], [-8.082, 7.057, 15.048], [2.454, 6.055, 15.054], [-5.622, 8.09, 15.057], [-0.038, 5.048, 15.071], [-2.507, 4.016, 15.059], [-3.125, 9.081, 15.065], [-4.32, 4.884, 16.786], [3.138, 7.929, 16.798], [-2.443, 10.972, 16.775], [0.653, 6.921, 16.791], [-4.931, 9.959, 16.792], [-1.832, 5.905, 16.788], [-7.419, 8.941, 16.808], [1.034, 9.526, 17.101], [-4.552, 12.563, 17.12], [-1.439, 8.519, 17.108], [1.657, 4.468, 17.136], [-3.931, 7.501, 17.116], [-0.828, 3.456, 17.132], [-6.406, 6.485, 17.109], [-0.773, 10.416, 18.823], [2.328, 6.371, 18.837], [-3.258, 9.409, 18.819], [-0.157, 5.356, 18.839], [-5.742, 8.391, 18.829], [-2.644, 4.343, 18.83], [-8.223, 7.378, 18.822], [0.23, 7.964, 19.169], [-5.37, 11.008, 19.169], [-2.251, 6.957, 19.16], [0.843, 2.912, 19.179], [-4.736, 5.943, 19.162], [-1.635, 1.897, 19.174], [-2.88, 12.019, 19.157], [-1.583, 8.84, 20.86], [1.52, 4.809, 20.904], [-4.064, 7.832, 20.867], [-0.961, 3.804, 20.895], [-6.552, 6.817, 20.871], [0.899, 9.87, 20.869], [-4.694, 12.912, 20.87], [-0.586, 6.417, 21.232], [-6.158, 9.443, 21.205], [-3.066, 5.391, 21.225], [0.044, 1.345, 21.196], [-1.209, 11.448, 21.216], [1.888, 7.419, 21.227], [-3.668, 10.451, 21.21]]}, "structure_relaxed_in_r2scan": {"lattice_angstrom": [[4.346, 7.089, 0.0], [-8.692, 7.089, 0.0], [-3.097, -2.285, 37.753]], "species": ["Ru", "Ru", "Ru", "Ru", "Ru", "Ru", "Ru", "Ru", "Ru", "Ru", "Ru", "Ru", "Ru", "Ru", "Ru", "Ru", "Ru", "Ru", "Ru", "Ru", "Ru", "Ru", "Ru", "Ru", "Se", "Ru", "Se", "Ru", "Se", "Se", "Se", "Se", "Se", "Cd", "Cd", "Se", "Cd", "Cd", "Se", "Se", "Cd", "Cd", "Se", "Cd", "Se", "Cd", "Se", "Cd", "Se", "Cd", "Se", "Cd", "Se", "Cd", "Se", "Cd", "Se", "Cd", "Se", "Cd", "Se", "Cd", "Se", "Cd", "Se", "Cd", "Se", "Cd", "Se", "Cd", "Se", "Cd", "Se", "Cd", "Se", "Cd", "Se", "Cd", "Se", "Cd", "Se", "Cd", "Se", "Cd", "Se", "Cd", "Se", "Cd", "Se", "Cd", "Se", "Cd", "Se", "Cd", "Se", "Cd", "Se", "Cd", "Cd", "Se", "Se", "Se", "Se", "Se", "Ru", "Ru", "Ru", "Ru", "Ru", "Ru", "Ru", "Ru", "Ru", "Ru", "Ru", "Ru", "Ru", "Ru", "Ru", "Ru", "Ru", "Ru", "Ru", "Ru", "Ru", "Ru", "Ru", "Ru", "Ru", "Ru", "Ru", "Ru", "Ru", "Ru", "Ru", "Ru", "Ru", "Ru", "Ru", "Ru", "Ru", "Ru", "Ru", "Ru", "Ru", "Ru", "Ru", "Ru", "Ru", "Ru", "Ru", "Ru", "Ru", "Ru", "Ru", "Ru", "Ru", "Ru", "Ru", "Ru", "Ru", "Ru", "Ru", "Ru", "Ru", "Ru", "Ru", "Ru", "Ru", "Ru", "Ru", "Ru", "Ru", "Ru"], "cartesian_positions_angstrom": [[1.362, 4.465, -14.854], [-1.77, 8.528, -14.826], [-4.861, 12.559, -14.827], [-4.265, 7.509, -14.835], [-6.735, 6.473, -14.82], [0.714, 9.515, -14.793], [-1.154, 3.45, -14.767], [-3.288, 5.109, -14.572], [-0.724, 6.124, -14.52], [-1.443, 11.136, -14.514], [-3.88, 10.122, -14.493], [-0.165, 1.002, -14.45], [-6.358, 9.106, -14.464], [1.709, 7.118, -14.422], [-2.602, 6.949, -12.846], [-3.236, 12.076, -12.842], [0.587, 2.91, -12.849], [-5.675, 11.062, -12.82], [-5.069, 5.967, -12.769], [-1.919, 1.93, -12.76], [-0.16, 7.943, -12.716], [-4.676, 8.591, -12.576], [0.848, 5.506, -12.517], [-2.282, 9.577, -12.517], [0.059, 10.589, -12.53], [-7.091, 7.588, -12.476], [-1.433, 4.719, -12.434], [3.358, 6.606, -12.364], [-0.124, 1.476, -10.975], [1.442, 7.229, -10.912], [-4.562, 11.98, -10.79], [-1.822, 7.953, -10.745], [-5.447, 7.236, -10.642], [-1.842, 11.359, -10.465], [1.474, 3.833, -10.392], [-2.172, 4.3, -8.492], [2.095, 6.941, -8.094], [-6.489, 7.091, -7.99], [2.046, 4.293, -7.909], [-2.065, 11.535, -7.899], [-2.121, 6.879, -8.135], [0.244, 10.659, -6.891], [-0.016, 7.979, -6.91], [-4.316, 10.593, -6.879], [-4.246, 7.954, -6.911], [-0.285, 3.538, -6.86], [-0.066, 0.85, -6.957], [0.0, 7.088, -4.391], [0.0, 4.424, -4.391], [-4.346, 7.088, -4.391], [-4.346, 4.424, -4.391], [-4.346, 14.177, -4.391], [-4.346, 11.513, -4.391], [-2.173, 3.544, -3.136], [2.173, 7.968, -3.136], [-2.173, 10.633, -3.136], [-2.173, 7.968, -3.136], [-6.519, 10.633, -3.136], [-6.519, 7.968, -3.136], [2.173, 7.088, -0.627], [2.173, 4.424, -0.627], [-2.173, 7.088, -0.627], [-2.173, 4.424, -0.627], [-6.519, 7.088, -0.627], [-2.173, 11.513, -0.627], [0.0, 3.544, 0.627], [0.0, 0.879, 0.627], [0.0, 10.633, 0.627], [0.0, 7.968, 0.627], [-4.346, 10.633, 0.627], [-4.346, 7.968, 0.627], [-4.346, 14.177, 3.136], [-4.346, 11.513, 3.136], [0.0, 7.088, 3.136], [0.0, 4.424, 3.136], [-4.346, 7.088, 3.136], [-4.346, 4.424, 3.136], [-6.519, 10.633, 4.391], [-6.519, 7.968, 4.391], [-2.173, 3.544, 4.391], [2.173, 7.968, 4.391], [-2.173, 10.633, 4.391], [-2.173, 7.968, 4.391], [-6.391, 7.181, 6.944], [-2.205, 11.549, 6.932], [2.232, 7.038, 6.914], [2.288, 4.404, 6.868], [-2.326, 7.05, 6.848], [-2.255, 4.369, 6.912], [-0.095, 10.303, 7.811], [0.032, 1.073, 7.997], [-4.303, 10.489, 8.237], [-4.29, 7.872, 8.298], [-0.006, 3.755, 8.208], [-0.079, 7.717, 8.153], [1.274, 4.758, 10.396], [-4.709, 12.202, 10.508], [0.199, 0.841, 10.587], [-0.912, 6.742, 10.618], [-1.992, 9.357, 10.901], [-2.641, 4.494, 10.972], [-5.773, 8.755, 11.081], [-5.811, 5.308, 11.274], [1.686, 8.146, 11.262], [-0.252, 8.993, 12.686], [-3.388, 13.018, 12.653], [-2.003, 2.957, 12.736], [-5.104, 7.06, 12.732], [2.865, 4.949, 12.75], [-2.715, 8.009, 12.8], [0.408, 3.944, 12.823], [-4.139, 4.564, 12.971], [-2.319, 10.6, 13.016], [0.808, 6.548, 13.002], [-7.27, 8.602, 13.054], [-1.702, 5.558, 13.033], [3.275, 7.582, 13.088], [-4.808, 9.637, 13.109], [-1.022, 7.489, 14.691], [-6.005, 5.461, 14.674], [-4.128, 11.544, 14.709], [-6.638, 10.538, 14.724], [1.44, 8.5, 14.725], [-3.504, 6.436, 14.716], [-0.386, 2.409, 14.75], [-0.64, 10.123, 15.023], [-8.089, 7.066, 15.06], [2.441, 6.068, 15.06], [-5.629, 8.101, 15.072], [-0.046, 5.038, 15.06], [-2.513, 4.011, 15.076], [-3.131, 9.089, 15.074], [-4.322, 4.903, 16.793], [3.14, 7.93, 16.789], [-2.443, 10.974, 16.77], [0.654, 6.907, 16.782], [-4.926, 9.952, 16.793], [-1.829, 5.9, 16.785], [-7.423, 8.948, 16.804], [1.028, 9.527, 17.114], [-4.549, 12.555, 17.123], [-1.44, 8.509, 17.114], [1.657, 4.467, 17.126], [-3.924, 7.496, 17.117], [-0.834, 3.447, 17.129], [-6.417, 6.483, 17.113], [-0.777, 10.408, 18.828], [2.331, 6.359, 18.828], [-3.252, 9.4, 18.822], [-0.15, 5.353, 18.826], [-5.738, 8.385, 18.828], [-2.632, 4.327, 18.836], [-8.219, 7.372, 18.829], [0.229, 7.957, 19.17], [-5.362, 10.994, 19.166], [-2.26, 6.948, 19.162], [0.847, 2.894, 19.163], [-4.741, 5.923, 19.165], [-1.631, 1.875, 19.168], [-2.883, 12.002, 19.148], [-1.578, 8.816, 20.869], [1.517, 4.806, 20.887], [-4.06, 7.809, 20.862], [-0.972, 3.799, 20.881], [-6.553, 6.809, 20.863], [0.91, 9.854, 20.853], [-4.694, 12.92, 20.872], [-0.578, 6.389, 21.226], [-6.17, 9.436, 21.196], [-3.075, 5.366, 21.215], [0.048, 1.331, 21.194], [-1.216, 11.439, 21.229], [1.897, 7.398, 21.215], [-3.677, 10.433, 21.221]]}}, {"contact_face": "(0001)", "contact_strains_percent": [5.2, -0.9], "area_angstrom2": 92.4, "formula": "Cd37Ru112Se42", "electron_barrier_eV": -0.37, "hole_barrier_eV": 1.79, "interface_energy_J_per_m2": 1.52, "rough_electron_barriers_at_the_semiconductors_upper_and_lower_faces_from_the_field_in_its_middle_eV": [-0.24, -0.5], "depth_of_the_deepest_atom_whose_bonding_differs_from_the_bulks_angstrom": 4.2, "k_mesh": [4, 2, 1], "largest_force_eV_per_angstrom": 0.111, "relaxation_settled": true, "thickest_mixed_layer_angstrom": 0.0, "contact_atoms": 112, "contact_atoms_over_3.6_angstrom_from_the_semiconductors": 84, "structure_from_the_learned_potential": {"lattice_angstrom": [[0.0, 7.089, 0.0], [-13.038, 0.0, 0.0], [3.293, -0.674, 40.548]], "species": ["Ru", "Ru", "Ru", "Ru", "Ru", "Ru", "Ru", "Ru", "Ru", "Ru", "Ru", "Ru", "Ru", "Ru", "Ru", "Ru", "Ru", "Ru", "Ru", "Ru", "Ru", "Ru", "Ru", "Ru", "Ru", "Ru", "Ru", "Ru", "Se", "Se", "Se", "Se", "Se", "Se", "Cd", "Cd", "Cd", "Cd", "Cd", "Cd", "Se", "Se", "Se", "Cd", "Cd", "Se", "Cd", "Se", "Cd", "Se", "Cd", "Se", "Cd", "Se", "Cd", "Se", "Cd", "Se", "Cd", "Se", "Cd", "Se", "Cd", "Se", "Cd", "Se", "Cd", "Se", "Cd", "Se", "Cd", "Se", "Cd", "Se", "Cd", "Se", "Cd", "Se", "Cd", "Se", "Cd", "Se", "Cd", "Se", "Cd", "Se", "Cd", "Se", "Cd", "Se", "Cd", "Se", "Se", "Se", "Se", "Cd", "Cd", "Cd", "Cd", "Cd", "Cd", "Se", "Se", "Se", "Se", "Se", "Se", "Ru", "Ru", "Ru", "Ru", "Ru", "Ru", "Ru", "Ru", "Ru", "Ru", "Ru", "Ru", "Ru", "Ru", "Ru", "Ru", "Ru", "Ru", "Ru", "Ru", "Ru", "Ru", "Ru", "Ru", "Ru", "Ru", "Ru", "Ru", "Ru", "Ru", "Ru", "Ru", "Ru", "Ru", "Ru", "Ru", "Ru", "Ru", "Ru", "Ru", "Ru", "Ru", "Ru", "Ru", "Ru", "Ru", "Ru", "Ru", "Ru", "Ru", "Ru", "Ru", "Ru", "Ru", "Ru", "Ru", "Ru", "Ru", "Ru", "Ru", "Ru", "Ru", "Ru", "Ru", "Ru", "Ru", "Ru", "Ru", "Ru", "Ru", "Ru", "Ru", "Ru", "Ru", "Ru", "Ru", "Ru", "Ru", "Ru", "Ru", "Ru", "Ru", "Ru", "Ru"], "cartesian_positions_angstrom": [[-10.563, 3.119, -15.144], [-0.292, 3.608, -15.134], [-8.724, 5.143, -15.126], [-1.22, 6.137, -15.13], [-7.693, 2.606, -15.106], [-4.026, 6.637, -15.108], [-6.821, 0.077, -15.098], [-4.992, 2.09, -15.096], [-3.106, 4.126, -15.103], [-2.113, 1.61, -15.107], [-11.434, 5.676, -15.069], [-5.824, 4.598, -15.071], [-9.581, 0.57, -15.034], [-12.44, 1.075, -15.034], [-9.041, 3.579, -13.123], [-7.178, 5.612, -13.113], [-2.42, 0.037, -13.114], [-11.798, 4.098, -13.096], [-1.522, 4.611, -13.075], [-5.265, 0.523, -13.058], [-3.453, 2.555, -13.066], [-10.879, 1.577, -13.047], [-4.289, 5.122, -12.996], [-12.783, 6.649, -12.935], [-8.046, 1.027, -12.923], [-0.631, 2.078, -12.924], [-6.183, 3.086, -12.887], [-9.839, 6.114, -12.846], [-0.173, 3.741, -11.157], [-7.97, 2.689, -11.13], [-11.181, 0.174, -11.065], [-4.837, 1.981, -11.033], [-1.192, 0.487, -11.032], [-8.133, 6.492, -11.012], [-10.371, 4.144, -10.72], [-5.91, 4.822, -10.654], [-2.893, 3.988, -10.646], [-3.812, 6.655, -10.664], [-10.938, -0.082, -8.277], [-2.187, -0.095, -8.256], [-10.828, 4.354, -8.163], [-2.168, 4.319, -8.113], [-6.493, 4.393, -8.101], [-6.539, 6.956, -7.698], [-8.689, 3.536, -6.863], [-8.806, 0.876, -6.958], [-4.327, 3.553, -6.843], [-4.299, 0.895, -6.906], [-13.019, 3.46, -6.873], [-13.07, 0.805, -6.978], [-4.346, 7.088, -4.391], [-4.346, 4.424, -4.391], [-13.038, 7.088, -4.391], [-13.038, 4.424, -4.391], [-8.692, 7.088, -4.391], [-8.692, 4.424, -4.391], [-6.519, 3.544, -3.136], [-6.519, 0.879, -3.136], [-2.173, 3.544, -3.136], [-2.173, 0.879, -3.136], [-10.865, 3.544, -3.136], [-10.865, 0.879, -3.136], [-2.173, 7.088, -0.627], [-2.173, 4.424, -0.627], [-10.865, 7.088, -0.627], [-10.865, 4.424, -0.627], [-6.519, 7.088, -0.627], [-6.519, 4.424, -0.627], [-4.346, 3.544, 0.627], [-4.346, 0.879, 0.627], [-13.038, 3.544, 0.627], [-13.038, 0.879, 0.627], [-8.692, 3.544, 0.627], [-8.692, 0.879, 0.627], [-13.038, 7.088, 3.136], [-13.038, 4.424, 3.136], [-8.692, 7.088, 3.136], [-8.692, 4.424, 3.136], [-4.346, 7.088, 3.136], [-4.346, 4.424, 3.136], [-2.173, 3.544, 4.391], [-2.173, 0.879, 4.391], [-10.865, 3.544, 4.391], [-10.865, 0.879, 4.391], [-6.519, 3.544, 4.391], [-6.519, 0.879, 4.391], [-10.804, 7.084, 6.894], [-10.839, 4.431, 6.929], [-6.486, 6.973, 6.775], [-6.548, 4.34, 6.973], [-2.165, 7.01, 6.844], [-2.247, 4.363, 7.0], [-0.002, 1.003, 7.964], [-4.363, 0.72, 8.077], [-8.576, 0.827, 8.078], [-4.422, 3.357, 8.23], [-8.718, 3.469, 8.247], [-13.028, 3.686, 8.203], [-7.805, 0.012, 10.465], [-4.978, 6.955, 10.495], [-0.283, 0.708, 10.486], [-9.342, 4.501, 10.786], [-2.539, 5.601, 10.791], [-12.512, 4.82, 10.803], [-5.898, 3.138, 10.847], [-2.747, 2.286, 10.917], [-10.43, 1.276, 10.957], [-4.536, 1.915, 12.594], [-0.823, 5.973, 12.609], [-10.896, 5.447, 12.663], [-10.003, 2.95, 12.678], [-2.599, 3.981, 12.678], [-5.422, 4.535, 12.804], [-6.387, 6.987, 12.819], [-7.22, 2.443, 12.829], [-12.812, 3.452, 12.809], [-11.904, 0.932, 12.841], [-8.184, 5.001, 12.857], [-9.108, 0.423, 12.866], [-3.475, 6.505, 12.873], [-1.586, 1.433, 12.872], [-11.244, 3.949, 14.781], [-1.074, 4.443, 14.796], [-12.243, 6.433, 14.811], [-4.825, 0.428, 14.84], [-5.666, 2.931, 14.833], [-8.534, 3.419, 14.857], [-3.836, 4.938, 14.847], [-2.976, 2.405, 14.85], [-9.429, 5.966, 14.874], [-6.626, 5.465, 14.891], [-1.925, 6.971, 14.879], [-7.552, 0.9, 14.9], [-10.378, 1.417, 14.902], [-0.086, 1.9, 14.908], [-4.464, 1.935, 16.987], [-3.535, 6.498, 16.966], [-2.588, 3.952, 16.962], [-7.227, 2.454, 16.987], [-6.303, 6.995, 17.01], [-5.374, 4.461, 16.995], [-10.058, 2.958, 16.986], [-9.114, 0.425, 16.997], [-8.176, 4.967, 16.993], [-12.816, 3.469, 16.967], [-11.896, 0.898, 16.991], [-10.984, 5.474, 16.971], [-1.674, 1.437, 16.978], [-0.71, 5.968, 16.969], [-4.766, 0.387, 19.104], [-3.835, 4.95, 19.087], [-2.915, 2.417, 19.094], [-7.564, 0.902, 19.098], [-6.632, 5.45, 19.107], [-5.702, 2.922, 19.109], [-10.365, 1.403, 19.101], [-9.438, 5.958, 19.094], [-8.496, 3.425, 19.096], [-0.113, 1.909, 19.08], [-12.22, 6.46, 19.1], [-11.296, 3.938, 19.096], [-1.985, 6.968, 19.079], [-1.048, 4.435, 19.083], [-4.443, 1.93, 21.212], [-3.519, 6.485, 21.219], [-2.587, 3.96, 21.202], [-7.249, 2.438, 21.223], [-6.314, 7.002, 21.216], [-5.373, 4.469, 21.222], [-10.034, 2.946, 21.208], [-9.1, 0.411, 21.21], [-8.177, 4.975, 21.206], [-12.839, 3.447, 21.205], [-11.905, 0.923, 21.21], [-10.964, 5.48, 21.216], [-1.655, 1.424, 21.199], [-0.728, 5.984, 21.198], [-4.779, 0.389, 23.336], [-3.821, 4.936, 23.336], [-2.896, 2.414, 23.317], [-7.578, 0.878, 23.338], [-6.645, 5.469, 23.33], [-5.691, 2.914, 23.321], [-10.34, 1.394, 23.318], [-9.409, 5.963, 23.334], [-8.503, 3.444, 23.316], [-0.129, 1.903, 23.323], [-12.232, 6.47, 23.317], [-11.298, 3.92, 23.309], [-1.978, 6.969, 23.313], [-1.05, 4.44, 23.305]]}, "structure_relaxed_in_r2scan": {"lattice_angstrom": [[0.0, 7.089, 0.0], [-13.038, 0.0, 0.0], [3.249, -0.675, 40.51]], "species": ["Ru", "Ru", "Ru", "Ru", "Ru", "Ru", "Ru", "Ru", "Ru", "Ru", "Ru", "Ru", "Ru", "Ru", "Ru", "Ru", "Ru", "Ru", "Ru", "Ru", "Ru", "Ru", "Ru", "Ru", "Ru", "Ru", "Ru", "Ru", "Se", "Se", "Se", "Se", "Se", "Se", "Cd", "Cd", "Cd", "Cd", "Cd", "Cd", "Se", "Se", "Se", "Cd", "Cd", "Se", "Cd", "Se", "Cd", "Se", "Cd", "Se", "Cd", "Se", "Cd", "Se", "Cd", "Se", "Cd", "Se", "Cd", "Se", "Cd", "Se", "Cd", "Se", "Cd", "Se", "Cd", "Se", "Cd", "Se", "Cd", "Se", "Cd", "Se", "Cd", "Se", "Cd", "Se", "Cd", "Se", "Cd", "Se", "Cd", "Se", "Cd", "Se", "Cd", "Se", "Cd", "Se", "Se", "Se", "Se", "Cd", "Cd", "Cd", "Cd", "Cd", "Cd", "Se", "Se", "Se", "Se", "Se", "Se", "Ru", "Ru", "Ru", "Ru", "Ru", "Ru", "Ru", "Ru", "Ru", "Ru", "Ru", "Ru", "Ru", "Ru", "Ru", "Ru", "Ru", "Ru", "Ru", "Ru", "Ru", "Ru", "Ru", "Ru", "Ru", "Ru", "Ru", "Ru", "Ru", "Ru", "Ru", "Ru", "Ru", "Ru", "Ru", "Ru", "Ru", "Ru", "Ru", "Ru", "Ru", "Ru", "Ru", "Ru", "Ru", "Ru", "Ru", "Ru", "Ru", "Ru", "Ru", "Ru", "Ru", "Ru", "Ru", "Ru", "Ru", "Ru", "Ru", "Ru", "Ru", "Ru", "Ru", "Ru", "Ru", "Ru", "Ru", "Ru", "Ru", "Ru", "Ru", "Ru", "Ru", "Ru", "Ru", "Ru", "Ru", "Ru", "Ru", "Ru", "Ru", "Ru", "Ru", "Ru"], "cartesian_positions_angstrom": [[-10.513, 3.11, -15.143], [-0.259, 3.635, -15.152], [-8.664, 5.125, -15.135], [-1.171, 6.136, -15.143], [-7.694, 2.615, -15.122], [-3.994, 6.643, -15.138], [-6.775, 0.092, -15.122], [-4.956, 2.095, -15.125], [-3.055, 4.121, -15.116], [-2.119, 1.611, -15.128], [-11.417, 5.669, -15.102], [-5.819, 4.602, -15.106], [-9.536, 0.56, -15.064], [-12.413, 1.082, -15.078], [-9.043, 3.59, -13.111], [-7.114, 5.631, -13.145], [-2.389, 0.043, -13.148], [-11.738, 4.097, -13.108], [-1.51, 4.62, -13.078], [-5.224, 0.549, -13.093], [-3.444, 2.566, -13.086], [-10.857, 1.564, -13.098], [-4.278, 5.131, -13.051], [-12.756, 6.682, -12.959], [-7.993, 1.029, -12.969], [-0.63, 2.081, -12.969], [-6.142, 3.099, -12.911], [-9.785, 6.124, -12.861], [-0.131, 3.741, -11.193], [-7.928, 2.695, -11.17], [-11.148, 0.183, -11.086], [-4.814, 1.996, -11.041], [-1.143, 0.508, -11.107], [-8.082, 6.526, -11.07], [-10.338, 4.197, -10.735], [-5.865, 4.832, -10.692], [-2.862, 3.985, -10.676], [-3.767, 6.661, -10.68], [-11.006, -0.101, -8.26], [-2.342, -0.078, -8.289], [-10.851, 4.335, -8.168], [-2.168, 4.292, -8.106], [-6.518, 4.42, -8.114], [-6.599, 6.968, -7.669], [-8.697, 3.542, -6.886], [-8.872, 0.882, -6.938], [-4.343, 3.582, -6.87], [-4.4, 0.934, -6.833], [-13.046, 3.411, -6.888], [-13.147, 0.761, -6.974], [-4.346, 7.088, -4.391], [-4.346, 4.424, -4.391], [-13.038, 7.088, -4.391], [-13.038, 4.424, -4.391], [-8.692, 7.088, -4.391], [-8.692, 4.424, -4.391], [-6.519, 3.544, -3.136], [-6.519, 0.879, -3.136], [-2.173, 3.544, -3.136], [-2.173, 0.879, -3.136], [-10.865, 3.544, -3.136], [-10.865, 0.879, -3.136], [-2.173, 7.088, -0.627], [-2.173, 4.424, -0.627], [-10.865, 7.088, -0.627], [-10.865, 4.424, -0.627], [-6.519, 7.088, -0.627], [-6.519, 4.424, -0.627], [-4.346, 3.544, 0.627], [-4.346, 0.879, 0.627], [-13.038, 3.544, 0.627], [-13.038, 0.879, 0.627], [-8.692, 3.544, 0.627], [-8.692, 0.879, 0.627], [-13.038, 7.088, 3.136], [-13.038, 4.424, 3.136], [-8.692, 7.088, 3.136], [-8.692, 4.424, 3.136], [-4.346, 7.088, 3.136], [-4.346, 4.424, 3.136], [-2.173, 3.544, 4.391], [-2.173, 0.879, 4.391], [-10.865, 3.544, 4.391], [-10.865, 0.879, 4.391], [-6.519, 3.544, 4.391], [-6.519, 0.879, 4.391], [-10.791, 7.048, 6.918], [-10.796, 4.395, 6.925], [-6.478, 6.931, 6.782], [-6.498, 4.302, 6.962], [-2.145, 7.006, 6.872], [-2.223, 4.359, 6.974], [0.017, 1.011, 7.959], [-4.354, 0.73, 8.035], [-8.556, 0.768, 8.08], [-4.363, 3.378, 8.315], [-8.651, 3.421, 8.288], [-13.012, 3.709, 8.231], [-7.815, -0.099, 10.49], [-4.979, 7.05, 10.482], [-0.259, 0.666, 10.49], [-9.316, 4.49, 10.723], [-2.556, 5.6, 10.823], [-12.508, 4.813, 10.78], [-5.884, 3.153, 10.835], [-2.757, 2.322, 10.933], [-10.426, 1.309, 10.952], [-4.544, 1.948, 12.597], [-0.832, 5.978, 12.624], [-10.928, 5.467, 12.756], [-9.974, 2.998, 12.672], [-2.617, 4.014, 12.705], [-5.433, 4.514, 12.828], [-6.353, 7.004, 12.838], [-7.208, 2.463, 12.836], [-12.813, 3.482, 12.823], [-11.903, 0.96, 12.838], [-8.206, 5.02, 12.862], [-9.128, 0.442, 12.864], [-3.528, 6.502, 12.878], [-1.578, 1.44, 12.837], [-11.258, 3.948, 14.815], [-1.086, 4.464, 14.803], [-12.228, 6.46, 14.819], [-4.8, 0.444, 14.848], [-5.676, 2.946, 14.851], [-8.508, 3.443, 14.849], [-3.855, 4.946, 14.855], [-2.94, 2.419, 14.843], [-9.455, 5.982, 14.877], [-6.64, 5.481, 14.883], [-1.969, 7.0, 14.861], [-7.577, 0.927, 14.874], [-10.375, 1.422, 14.9], [-0.109, 1.919, 14.874], [-4.45, 1.948, 16.959], [-3.53, 6.499, 16.956], [-2.589, 3.964, 16.949], [-7.236, 2.457, 16.969], [-6.318, 7.006, 16.963], [-5.388, 4.476, 16.981], [-10.038, 2.963, 16.948], [-9.113, 0.425, 16.976], [-8.18, 4.978, 16.958], [-12.829, 3.467, 16.963], [-11.909, 0.918, 16.957], [-10.989, 5.477, 16.966], [-1.674, 1.442, 16.952], [-0.724, 5.985, 16.92], [-4.788, 0.402, 19.08], [-3.847, 4.958, 19.058], [-2.922, 2.422, 19.083], [-7.573, 0.913, 19.066], [-6.647, 5.468, 19.081], [-5.719, 2.936, 19.079], [-10.374, 1.416, 19.083], [-9.441, 5.965, 19.068], [-8.508, 3.435, 19.08], [-0.131, 1.917, 19.042], [-12.243, 6.469, 19.066], [-11.302, 3.946, 19.07], [-1.985, 6.983, 19.054], [-1.061, 4.455, 19.058], [-4.457, 1.937, 21.164], [-3.53, 6.49, 21.187], [-2.587, 3.959, 21.168], [-7.252, 2.443, 21.205], [-6.314, 6.995, 21.186], [-5.389, 4.467, 21.191], [-10.045, 2.949, 21.17], [-9.12, 0.414, 21.179], [-8.177, 4.982, 21.181], [-12.846, 3.448, 21.179], [-11.911, 0.925, 21.173], [-10.978, 5.485, 21.186], [-1.659, 1.423, 21.173], [-0.731, 5.981, 21.167], [-4.79, 0.394, 23.296], [-3.848, 4.949, 23.29], [-2.928, 2.416, 23.285], [-7.584, 0.891, 23.281], [-6.652, 5.464, 23.318], [-5.709, 2.916, 23.29], [-10.377, 1.404, 23.301], [-9.428, 5.972, 23.29], [-8.511, 3.442, 23.292], [-0.142, 1.913, 23.282], [-12.238, 6.472, 23.295], [-11.313, 3.934, 23.271], [-1.988, 6.972, 23.269], [-1.058, 4.442, 23.286]]}}], "notes_on_the_results": {"notes": ["in cells 1 and 2 the two interfaces together are rich in the semiconductor's anions, as the search could choose among a face's endings and add atoms; a real contact with fewer to draw on could have another barrier", "at electron barriers under 0.16 eV the Fermi level is inside r²SCAN's own conduction band, whose electrons may hold the barrier up", "the search could add or remove atoms at the chemical potentials given, as if from a reservoir, and the interface energy includes what that gained; had the two crystals been their only source, with pure elements left over, the same cells would give 1.96 J/m², or less if those elements reacted in turn", "the calculated gap is 0.2 to 0.4 eV narrower than the measured one"]}, "run_times": ["structure search with the learned potential PET-MAD, 3 runs (174 to 197 atoms): 1,012 to 1,115 s each on 16 vCPUs (AMD EPYC).", "r²SCAN relaxation in our DFT code (174 atoms): 441 s on 16 vCPUs (AMD EPYC).", "r²SCAN single point in our DFT code (174 atoms): 584 s on 60 vCPUs (Intel Xeon).", "r²SCAN relaxation in our DFT code (191 atoms): 435 s on 60 vCPUs (Intel Xeon).", "r²SCAN single point in our DFT code (191 atoms): 225 s on 60 vCPUs (Intel Xeon)."]}